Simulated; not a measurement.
{"formula": "La2Ir3Pd2B4", "space_group": "Fmmm", "property": "orbital make-up of the electronic states", "method": {"name": "r²SCAN, with Löwdin's projections of the states", "program": "our DFT code", "known_error": "In our tests on 61 crystals, our DFT code and VASP agreed within 0.05 eV on a centre and 1 point on a share nine times in ten, but another choice of orbitals often changes a share by 10 to 60% of itself, and typically moves a centre by 0.1 eV, or by 0.3 for an early metal's d and 0.7 for a metal's p."}, "notes": ["Our DFT code projects the states on free atoms' orbitals, made orthogonal by Löwdin's method, and our own script averages over energy, so counts and shares are approximate.", "A shell's centre is the mean energy of the middle 80% of its filled states, over all its element's atoms, and its marks are the means around their 10% and 90% points. Its count includes its share of the bonds, so a formally empty shell has one too.", "Energies are from the Fermi level, and states are counted down to −12 eV, or −17 for La 5d and B 2p. A shell may have gaps between its marks, so its centre is a mean and needn't be a level. Weight in a distant band can pull a mark far out, and the centre too.", "Densities of states are of both spins, and are converged to about 5%, except beside narrow peaks and in dips. Those at the Fermi level are averaged over about 0.1 eV, so beside a steep edge they take in its tail.", "The rest of the states lies in shells that aren't named, such as most elements' outer s, or in no orbital, as between the atoms. Most metals' empty p shells aren't projected on, so their neighbours' counts and shares take in part of that weight.", "The d shell of La is wide enough to take in part of the neighbours' states, so its weight in the filled states and at the Fermi level can be too high.", "The f shell of La is empty in the free atom, so its count is mixed in from other states, and its weight in the filled states and at the Fermi level depends much on the projection.", "These states are calculated without spin–orbit coupling, which would split Ir 5d."], "values": {"filled_shells": {"La 5d": {"electrons_per_atom": 2.1, "centre_eV": -3.28, "lower_mark_eV": -7.9, "upper_mark_eV": -0.3}, "La 4f": {"electrons_per_atom": 0.2, "centre_eV": -2.58, "lower_mark_eV": -6.0, "upper_mark_eV": -0.3}, "Ir 5d": {"electrons_per_atom": 7.8, "centre_eV": -4.08, "lower_mark_eV": -7.2, "upper_mark_eV": -1.9}, "Pd 4d": {"electrons_per_atom": 9.1, "centre_eV": -4.06, "lower_mark_eV": -6.5, "upper_mark_eV": -2.2}, "B 2p": {"electrons_per_atom": 2.4, "centre_eV": -4.48, "lower_mark_eV": -7.1, "upper_mark_eV": -1.4}}, "states_at_the_fermi_level_per_eV_per_atom": 0.4, "mean_states_per_eV_per_atom_in_ranges_from_the_fermi_level": {"−1.5 to 0 eV": 0.28, "−0.3 to 0 eV": 0.43, "0 to 0.3 eV": 0.44, "0 to 1.5 eV": 0.55}, "shares_at_the_fermi_level_percent": {"La 5d": 29, "Ir 5d": 26, "B 2p": 15, "Pd 4d": 15, "La 4f": 3, "the rest": 12}, "states_at_the_fermi_level_per_eV_per_atom_of_its_element": {"La 5d": 0.63, "La 4f": 0.074, "Ir 5d": 0.38, "Pd 4d": 0.33, "B 2p": 0.17}}, "structure": {"cell": {"a": 5.462, "b": 10.527, "c": 11.259}, "sites": [["La", "8i", 0, 0, 0.3531], ["Ir", "4a", 0, 0, 0], ["Ir", "8f", 0.25, 0.25, 0.25], ["Pd", "8e", 0.25, 0.25, 0], ["B", "16m", 0, 0.1541, 0.1362]], "relaxed_in": "r²SCAN", "starting_structure": "a calculated one from the Open Quantum Materials Database"}, "ground_state": {"method": "r²SCAN", "program": "our DFT code", "energy_above_hull_meV_per_atom": 99, "magnetic_order": "none"}, "notes_on_the_results": {"notes": ["Within 1.5 eV of the Fermi level the density of states, per eV and atom and averaged over about 0.1 eV, is highest (0.65) at the upper end of that range. Within 1.5 eV of the Fermi level it is lowest (0.13) at −1.00 eV."]}, "run_times": {"this_property": ["Our DFT code, r²SCAN single point with density of states (11 atoms, 8×8×8 k-mesh, 15×15×15 k-mesh for the density of states): 62 s on 16 vCPUs (Intel Xeon)."]}}